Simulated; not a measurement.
{"formula": "Fe6GeSi", "space_group": "P4/mmm", "property": "Raman spectrum", "method": {"name": "harmonic modes at Γ, from force constants by displacements in r²SCAN", "program": "The DFT code, with our own scripts for the modes and their symmetries", "known_error": "In our tests on 8 metals, half of 23 measured Raman lines were met within 2.1%, but three were 13 to 15% off."}, "notes": ["The lines' areas aren't calculated.", "Scattering by magnons is left out.", "The k-points can move a metal's low modes far: in our tests a denser mesh raised one by half in one metal, and made a large imaginary one real in another.", "The remaining notes are on the crystal's structure and ground state.", "r²SCAN puts the magnetic metals Cr, Fe and Co too low in energy beside many of their compounds, so one that has been made can seem unstable, most of all where that element is among its competing phases.", "r²SCAN can give a metal moments that are too large, or that the real one lacks, and can choose the wrong order."], "caution": "Some of these results are doubtful; see the notes after them.", "structure": {"cell": {"a": 3.635, "c": 7.249}, "sites": [["Fe", "1a", 0, 0, 0], ["Fe", "1b", 0, 0, 0.5], ["Fe", "4i", 0, 0.5, 0.255], ["Ge", "1c", 0.5, 0.5, 0], ["Si", "1d", 0.5, 0.5, 0.5]], "relaxed_in": "r²SCAN", "starting_structure": "a guess, made by putting other elements into another crystal's structure, and relaxing or resizing it with learned potentials"}, "values": {"lines_allowed_by_symmetry": 4, "strongest_line_cm-1": null, "strongest_line_percent_of_area": null, "strongest_line_efficiency_1e-9_per_cm_per_sr": null, "total_efficiency_1e-9_per_cm_per_sr": null, "lines": [{"frequency_cm-1": 163, "symmetry": "Eg", "kinetic_energy_and_motion": "Fe 100%"}, {"frequency_cm-1": 205, "symmetry": "B1g", "kinetic_energy_and_motion": "Fe 100%"}, {"frequency_cm-1": 229, "symmetry": "A1g", "kinetic_energy_and_motion": "Fe 100%"}, {"frequency_cm-1": 262, "symmetry": "Eg", "kinetic_energy_and_motion": "Fe 100%"}], "optical_modes_by_where_symmetry_allows_them": {"Raman": "A1g + B1g + 2Eg", "infrared": "4A2u + 5Eu", "neither Raman nor infrared": "B2u"}}, "ground_state": {"method": "r²SCAN", "program": "dft", "energy_above_hull_meV_per_atom": 8, "magnetic_order": "ferromagnetic"}, "notes_on_the_results": {"notes": ["In r²SCAN the crystal has no gap, so any laser would be in resonance.", "A separate calculation of its harmonic spectrum, by frozen waves, found no imaginary mode at its own wavevectors."]}, "run_times": {"this_property": ["r²SCAN finite-difference Γ-point phonons with their ground state (8 atoms, 968 k-points, spin-polarised): 3.4 min on 16 vCPUs (AMD EPYC)."]}}